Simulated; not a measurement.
{"formula": "Ca3Pa2MgAs6", "space_group": "C2/m", "property": "electric field gradients and quadrupole couplings", "method": {"name": "r²SCAN+rVV10", "program": "dft", "known_error": "In our tests on 74 crystals, 83 quadrupole couplings of various elements lay typically 10% from the measured ones, and within 25% four times in five, though small ones can be far off."}, "notes": ["The gradients are for atoms at rest. Vzz is the tensor's principal value of largest size. A coupling is the size of eQVzz/h, for the isotope's tabulated quadrupole moment Q (Stone, IAEA, INDC(NDS)-0833, 2021). A site's number counts its element's sites in the structure's order. The gradients are calculated with harder PAW data than usual, which can change the gradients at elements other than Pa by about a tenth.", "Spin–orbit coupling is left out, which can move the gradients at and beside Pa. In our tests it moved some heavy elements' by next to nothing, and Bi's in Bi₂Se₃ by over half.", "The remaining notes are on the crystal's structure and ground state.", "Few compounds of Pa have been made, so a missing competing phase is likelier than usual.", "The gap in r²SCAN+rVV10 is typically 20 to 30% too narrow, by our tests."], "structure": {"cell": {"a": 7.15, "b": 12.374, "c": 7.193, "beta": 109.29}, "sites": [["Ca", "2a", 0, 0, 0], ["Ca", "4g", 0, 0.3358, 0], ["Pa", "4h", 0, 0.1672, 0.5], ["Mg", "2d", 0, 0.5, 0.5], ["As", "4i", 0.2374, 0, 0.7318], ["As", "8j", 0.2469, 0.3302, 0.731]], "relaxed_in": "r²SCAN+rVV10", "starting_structure": "a calculated one from the Alexandria database"}, "values": {"sites": {"Ca1": {"Vzz_1e21_V_per_m2": -0.99, "asymmetry": 0.39, "isotope": "43Ca", "quadrupole_coupling_size_MHz": 0.975, "highest_NQR_line_MHz": 0.206}, "Ca2": {"Vzz_1e21_V_per_m2": -0.68, "asymmetry": 0.23, "isotope": "43Ca", "quadrupole_coupling_size_MHz": 0.666, "highest_NQR_line_MHz": 0.142}, "Pa": {"Vzz_1e21_V_per_m2": 5.2, "asymmetry": 0.19, "Vzz_axis": "at 56° to its shortest bond (to As)"}, "Mg": {"Vzz_1e21_V_per_m2": 0.136, "asymmetry": 0.25, "isotope": "25Mg", "quadrupole_coupling_size_MHz": 0.655, "highest_NQR_line_MHz": 0.194}, "As1": {"Vzz_1e21_V_per_m2": 5.34, "asymmetry": 0.61, "isotope": "75As", "quadrupole_coupling_size_MHz": 40.2, "highest_NQR_line_MHz": 21.3}, "As2": {"Vzz_1e21_V_per_m2": 5.85, "asymmetry": 0.55, "isotope": "75As", "quadrupole_coupling_size_MHz": 44.0, "highest_NQR_line_MHz": 23.1}}}, "ground_state": {"method": "r²SCAN+rVV10", "program": "dft", "energy_above_hull_meV_per_atom": 34, "magnetic_order": "none"}, "run_times": {"this_property": ["r²SCAN+rVV10 single point with electric field gradients (12 atoms, 135 k-points, 800 eV cutoff): 36 s on 16 vCPUs (Intel Xeon)."]}}